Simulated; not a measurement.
{"formula": "Ag2BeGeS4", "space_group": "I-4", "property": "point defect", "of": {"defect": "Li on Be's site"}, "method": {"name": "r²SCAN supercell at one k-point, searched from several starting structures in PBEsol, corrected for its size, and set against HSE06's band edges", "program": "VASP 6.6.1, with our DFT code for the band edges and the permittivity, and pydefect 0.10.1 for the correction", "known_error": "Twenty-four acceptors' levels were 0.26 eV from measured ones on average, and mostly too deep; formation energies were 0.5 eV off for Schottky and Frenkel pairs, nearly all in halides, and a like calculation of neutral oxygen vacancies was 0.8 eV off."}, "notes": ["Charges from +1 to −1 were calculated, in a supercell of 48 atoms whose images lie 10.2 Å apart. There, at one mean-value k-point, away from Γ, VASP relaxed six defect structures with PBEsol, and then, with r²SCAN, the best at each charge that the defect held. A relaxation stops, often at its first step in the second functional, once it is predicted to gain under 4 meV more in the first or 8 meV in the second, and that gain is counted. One that runs out of steps may have up to 50 meV left. The size correction (after Kumagai and Oba) uses a static permittivity of 8.9 to 9.1 by axis.", "The remaining notes are on the crystal's structure and ground state.", "r²SCAN puts Cu's and Ag's filled d levels too high, so such a compound's gap is typically 0.6 to 1.1 eV too narrow, and can close."], "caution": "Some of these results are doubtful; see the notes after them.", "structure": {"cell": {"a": 5.67, "c": 9.837}, "sites": [["Ag", "2a", 0, 0, 0], ["Ag", "2c", 0, 0.5, 0.25], ["Be", "2b", 0, 0, 0.5], ["Ge", "2d", 0, 0.5, 0.75], ["S", "8g", 0.194, 0.2426, 0.6193]], "relaxed_in": "r²SCAN", "starting_structure": "a calculated one, made by putting other elements into a structure from the Materials Project or the Crystallography Open Database and relaxing it with the learned potential PET-OMat"}, "values": {"host_band_gap_eV": 2.66, "stable_charges": [0, -1], "transition_levels": [{"charges": "0/-1", "above_valence_band_eV": 0.2, "below_conduction_band_eV": 2.46, "kind": "probably a shallow acceptor"}], "formation_energy_with_fermi_level_at_valence_band_top_eV": {"0": 1.18, "-1": 1.38}, "formation_energy_with_fermi_level_in_mid_gap_eV": 0.05, "growth_for_these_energies": {"favours_the_defect": "most", "chemical_potentials_from_elements_at_0_K_eV": {"Li": -2.49, "Be": -2.46}, "in_equilibrium_with": ["elemental S", "solid Ag₂GeS₃ from our own calculations", "solid Ag₈GeS₆ from the Materials Project", "solid Li₂BeGeS₄ from Alexandria"]}, "unpaired_electrons": {"0": 1, "-1": 0}}, "ground_state": {"method": "r²SCAN", "program": "our DFT code", "energy_above_hull_meV_per_atom": 0, "magnetic_order": "none"}, "notes_on_the_results": {"notes": ["Aligned by the mean electrostatic potential, HSE06's valence-band top lies 0.50 eV below r²SCAN's, and its conduction-band bottom 0.20 eV above r²SCAN's, whose gap is 1.96 eV with the supercell's settings. Unless it is said below, a deep level stays put while those edges move, so its depth changes by that edge's shift.", "At a charge of 0 the hole has a wide orbital made of the band's own states, so that hole's energy is counted from the valence-band top, and moves with it from r²SCAN to HSE06.", "At a charge of −1, it has 4 S at 2.30 Å, where Be had 4 S at 2.12 Å. At a charge of 0, with one unpaired electron, it has 4 S at 2.31 Å, where Be had 4 S at 2.12 Å.", "The following capture's numbers are only for information, and aren't settled, since a carrier has a wide orbital, which so small a cell confines. At a charge of 0 the defect can capture an electron from the conduction-band bottom, which frees 2.46 eV. The atoms then move, by 1.3 amu^½ Å in mass-weighted distance, and give 0.10 eV to phonons, so the emission peaks at 2.36 eV. Of that relaxation, 0.07 eV is the correction for the cell's size, mostly for the ions' polarisation beyond it. The motion and its forces are only those within the cell. They relax too little within the cell for the phonons' energy to be told from noise, but by a classical estimate the band is 0.17 eV wide at half its height at 300 K. As it came, that energy is 37 meV, for a Huang–Rhys factor of 2.8, which is only for information. The two states' parabolas cross 13.7 eV up, which is the classical barrier to capture without light. Any error in HSE06's gap passes into these energies.", "With the Fermi level at the valence-band top, the formation energy is 1.35 eV at a charge of +1. By these runs that charge is never stable, and in a larger cell the defect may not keep it.", "With the Fermi level less than 1.28 eV below the conduction-band bottom its energy is below zero, so it would form until it had pushed the Fermi level back.", "The level (0/−1) is probably shallow, since nearly all of its depth is the correction for the cell's size. Only the nearest neighbours are listed, so longer bonds may be left out. HSE06 often makes so wide a gap too narrow, by a few tenths of an eV or, in the widest, by over 2 eV, so levels may lie further from one edge or both than is given, and one just inside the true gap may be missed. The edges' error also passes into the formation energies of charged states, and of those with a shallow or localised carrier."]}, "run_times": {"this_property": ["Our DFT code, r²SCAN single point (8 atoms, 4×4×4 k-mesh): 5 s on 4 vCPUs (AMD EPYC).", "Our DFT code, HSE06 single point with band energies (8 atoms, 4×4×4 k-mesh, bands at 2 k-points): 28 s on 16 vCPUs (AMD EPYC).", "Our DFT code, r²SCAN single point with band energies (8 atoms, 5×5×5 k-mesh, bands at 4 k-points): 7 s on 4 vCPUs (AMD EPYC).", "Our DFT code, r²SCAN DFPT Γ-point phonons, permittivity and Born charges with their ground state (8 atoms, 5×5×5 k-mesh, further k-points of its own for the field's response): 27 s on 16 vCPUs (AMD EPYC).", "pydefect, finite-size charge corrections, 8 runs: 2 to 3 s each on 4 vCPUs (AMD EPYC), summing to 18 s.", "Its runs, timed or not, include those on the perfect crystal, and any on an element, but not those behind its hull of competing phases."]}}